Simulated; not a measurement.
{"formula": "Y3CoRh", "space_group": "P2_1/m", "property": "magnetic ground state among collinear orders", "method": {"name": "r²SCAN", "program": "dft", "known_error": "On metals of V to Ni other than oxides and halides in our tests, it told rightly whether a magnet has a net moment or is an antiferromagnet in 82 of 96, made strong magnets' net moments 14% too large on average, and gave moments to 13 of 22 that have no magnetic order. Its competing phases and elements may have used any of our builds. Put on one zero, their energies agreed within 0.13 meV per atom in nine of ten, but about one magnetic run in fifty ended in another state."}, "notes": ["The moments are spins alone, and a site's is that within a sphere whose radius is about 0.4 of its atom's shortest bond.", "A label such as Y1 counts that element's sites, in the structure's order.", "r²SCAN puts the magnetic metals Cr, Fe and Co too low in energy beside many of their compounds, so one that has been made can seem unstable, most of all where that element is among its competing phases.", "Plain r²SCAN's moments in the antiferromagnetic metals that we tested were about right where the measured ones are large, but 1 to 2 μB too high where those are about 2 μB or less. Plain r²SCAN also gives moments, small or large, to many metals that have no magnetic order."], "caution": "Some of these results are doubtful; see the notes after them.", "values": {"magnetic_order": "antiferromagnetic", "kind_of_order_is_decided_in_this_method": true, "net_moment_μB_per_formula_unit": 0.0, "site_moments_μB": {"Y1": [0.08, -0.08], "Y2": [0.04, -0.04], "Y3": [0.05, -0.05], "Co": [1.36, -1.36], "Rh": [0.03, -0.03]}, "list_of_orders": [{"order": "the ground state's order (spins opposed in none of the Co–Co pairs at 2.21 Å, none at 7.60 Å and all at 7.74 Å)", "energy_meV_per_magnetic_atom": -4.8}, {"order": "spins opposed in none of the Co–Co pairs at 2.21 Å, all at 7.60 Å and none at 7.74 Å", "energy_meV_per_magnetic_atom": -1.8}, {"order": "spins opposed in none of the Co–Co pairs at 2.21 Å, all at 7.60 Å and all at 7.74 Å", "energy_meV_per_magnetic_atom": -0.3}, {"order": "parallel spins", "energy_meV_per_magnetic_atom": 0}, {"order": "spins opposed in all of the Co–Co pairs at 2.21 Å, none at 7.60 Å and all at 7.74 Å (0.4 μB on Co)", "energy_meV_per_magnetic_atom": 176}]}, "structure": {"cell": {"a": 7.602, "b": 3.927, "c": 8.291, "beta": 110.38}, "sites": [["Y", "2e", 0.0994, 0.25, 0.2328], ["Y", "2e", 0.3065, 0.25, 0.9244], ["Y", "2e", 0.6354, 0.25, 0.3998], ["Co", "2e", 0.0413, 0.25, 0.5628], ["Rh", "2e", 0.6368, 0.25, 0.811]], "relaxed_in": "r²SCAN", "starting_structure": "a calculated one from the Alexandria database"}, "ground_state": {"method": "r²SCAN", "program": "dft", "energy_above_hull_meV_per_atom": 40}, "notes_on_the_results": {"notes": ["By their coarse meshes of k-points, the list's energies can be several meV off.", "Spins are parallel out to 7.66 Å, and opposed in all of the Co–Co pairs at 7.74 Å and in none at 7.85 Å. The spins form (001) layers 1.0 to 6.8 Å apart, two up and two down.", "This is the lowest state found from 12 collinear starts. The list's distances and energies, per Co, are from rougher runs with fewer k-points, on the structure relaxed from parallel spins. With the full k-points, and relaxed only where that promised a gain, this state lies 4.9 meV per Co below parallel spins. Relaxing this order promised next to no gain, so its structure is the one to which the parallel start relaxed. The list leaves out further states, from +73 up."]}}